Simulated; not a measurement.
{"formula": "Y3Mg2VS8", "space_group": "R-3m", "property": "orbital make-up of the electronic states", "method": {"name": "r²SCAN, with Löwdin's projections of the states", "program": "our DFT code", "known_error": "In our tests on 61 crystals, our DFT code and VASP agreed within 0.05 eV on a centre and 1 point on a share nine times in ten, but another choice of orbitals often changes a share by 10 to 60% of itself, and typically moves a centre by 0.1 eV, or by 0.3 for an early metal's d and 0.7 for a metal's p."}, "notes": ["Our DFT code projects the states on free atoms' orbitals, made orthogonal by Löwdin's method, and our own script averages over energy, so counts and shares are approximate.", "A shell's centre is the mean energy of the middle 80% of its filled states, over all its element's atoms, and its marks are the means around their 10% and 90% points. Its count includes its share of the bonds, so a formally empty shell has one too.", "Energies are from the valence-band top, and states are counted down to −17 eV. A shell may have gaps between its marks, so its centre is a mean and needn't be a level. Weight in a distant band can pull a mark far out, and the centre too.", "The shares of the highest filled and the lowest empty state are means over any states that are degenerate with them. Those within 0.3 eV can differ, since a flatter band nearby can outweigh that state.", "The rest of the states lies in shells that aren't named, such as most elements' outer s, or in no orbital, as between the atoms. Most metals' empty p shells aren't projected on, so their neighbours' counts and shares take in part of that weight.", "The d shell of Y is wide enough to take in part of the neighbours' states, so its weight in the filled states can be too high.", "The remaining notes are on the crystal's structure and ground state.", "r²SCAN can choose the wrong magnetic order, or give one to a crystal that really has none."], "caution": "The crystal's structure or ground state is in some doubt; see the notes after the results.", "values": {"filled_shells": {"Y 4d": {"electrons_per_atom": 1.7, "centre_eV": null, "lower_mark_eV": null, "upper_mark_eV": -1.5}, "V 3d": {"electrons_per_atom": 3.5, "centre_eV": -1.53, "lower_mark_eV": -3.9, "upper_mark_eV": -0.1}, "S 3p": {"electrons_per_atom": 4.9, "centre_eV": -2.27, "lower_mark_eV": -3.7, "upper_mark_eV": -1.0}}, "shares_within_0.3_eV_of_the_valence_band_top_percent": {"V 3d": 67, "S 3p": 28, "Y 4d": 2, "the rest": 3}, "shares_within_0.3_eV_of_the_conduction_band_bottom_percent": {"V 3d": 80, "S 3p": 14, "Y 4d": 3, "the rest": 2}, "shares_of_the_highest_filled_state_percent": {"V 3d": 62, "S 3p": 34, "Y 4d": 2, "the rest": 2}, "shares_of_the_lowest_empty_state_percent": {"V 3d": 80, "S 3p": 9, "Y 4d": 8, "the rest": 3}}, "structure": {"cell": {"a": 7.77, "c": 18.723}, "sites": [["Y", "9d", 0.5, 0, 0.5], ["Mg", "6c", 0, 0, 0.3749], ["V", "3a", 0, 0, 0], ["S", "6c", 0, 0, 0.2457], ["S", "18h", 0.1541, 0.8459, 0.0778]], "relaxed_in": "r²SCAN", "starting_structure": "a calculated one from the Materials Project"}, "ground_state": {"method": "r²SCAN", "program": "our DFT code", "energy_above_hull_meV_per_atom": 58, "magnetic_order": "antiferromagnetic"}, "notes_on_the_results": {"notes": ["Part of Y 4d lies far down, among the s bands, which pull its lower mark down to −12.0 eV, and can pull its centre too, which comes out at −3.68 eV, so neither is given as a value.", "The remaining notes are on the crystal's structure and ground state.", "In its magnetic order, a distortion strains the crystal by up to 0.3% and shifts atoms by up to 0.02 Å, which is averaged out in the structure that is given.", "Without a U, the gap in r²SCAN of a compound with moments on an open d shell can be several times too narrow."]}, "run_times": {"this_property": ["Our DFT code, r²SCAN single point with density of states (28 atoms, 48 k-points, 280-point k-mesh for the density of states, spin-polarised): 1.7 min on 16 vCPUs (AMD EPYC)."]}}